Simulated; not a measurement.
{"series": "Core levels after adsorption of the compounds MMe3 on bare C54-TiSi₂(001)", "what_changes": "the central atom M", "about": "These values are gathered from the members' own records, and the series may have further members that aren't given here. A pair of members is compared in the methods that have both. The methods disagree on it if two put it in opposite orders, each by more than any stated margin, and it's otherwise too close to tell if one is within that margin. Signs are counted likewise. A percentage is null where the mean size is within the margin. Agreement between methods doesn't show that they're right.", "quantities": [{"quantity": "shift of the named atom's line from the free molecule's, in eV", "methods_and_checks": ["Plane-wave PAW DFT in VASP 6.6.1, as the difference of total energies with and without a core hole, corrected on a surface for the hole's periodic images. Each functional takes the same structure, which r²SCAN+rVV10 in our DFT code relaxed, mostly from a learned potential's proposal. Each element's binding energies are tied to one measured line, so the functionals' agreement on their size shows little, and it's their changes between members that test them. The runs have a frozen core, and on our test molecules r²SCAN's 2p shifts of Al, Si, P and S were on average 6 to 7% larger than all-electron PySCF's, by up to 0.6 eV, and some metals' were off by as large a share or more. A small shift whose initial- and final-state parts nearly cancel can be off by a larger one. A member with unlike atoms of an element gives the sort that its note names. Unless the quantity names an element, that atom can be of another element from one member to the next, as the one that binds comes first. Outside metals each face has its own zero, its vacuum level, so a change of binding energy between faces includes that of their potentials, and spectra wouldn't show it as it stands. Members can differ in their site and coverage, and their own records have the known errors."], "members": [{"member": "BMe3", "note": "1s of B in BMe3, bonded to 3 C, and to Si of the surface; counted from free BMe3's B bonded to 3 C; its sort is unchecked against measurements", "r²SCAN": -3.71, "RPBE": -3.74, "PBEsol": -3.57}, {"member": "AlMe3", "note": "2p3/2 of Al in AlMe3, bonded to 3 C, and to Si and 2 Ti of the surface; counted from free AlMe3's Al bonded to 3 C; its sort is unchecked against measurements", "r²SCAN": -2.06, "RPBE": -2.14, "PBEsol": -2.05}, {"member": "GaMe3", "note": "2p3/2 of Ga in GaMe3, bonded to 3 C, and to Si and Ti of the surface; counted from free GaMe3's Ga bonded to 3 C; its sort is unchecked against measurements", "r²SCAN": -3.1, "RPBE": -3.1, "PBEsol": -3.0}, {"member": "InMe3", "note": "3d5/2 of In in InMe3, bonded to 3 C, and to 2 Si of the surface; counted from free InMe3's In bonded to 3 C; its sort is unchecked against measurements", "r²SCAN": -2.91, "RPBE": -2.92, "PBEsol": -2.84}], "agreement": {"margin": 0.1, "all methods": {"on_each_member's_sign": {"agree": 4, "disagree": 0}, "on_each_pair's_order": {"agree": 6, "disagree": 0}}, "RPBE against r²SCAN": {"on_each_member's_sign": {"agree": 4, "disagree": 0}, "on_each_pair's_order": {"agree": 6, "disagree": 0}, "mean_difference": -0.03, "mean_absolute_difference_as_percent_of_the_mean_size": 1.0, "mean_absolute_difference_in_changes_between_members_as_percent_of_their_mean_size": 5.1}, "PBEsol against r²SCAN": {"on_each_member's_sign": {"agree": 4, "disagree": 0}, "on_each_pair's_order": {"agree": 6, "disagree": 0}, "mean_difference": 0.08, "mean_absolute_difference_as_percent_of_the_mean_size": 2.7, "mean_absolute_difference_in_changes_between_members_as_percent_of_their_mean_size": 8.2}}}, {"quantity": "C 1s binding energy from the Fermi level, in eV", "methods_and_checks": ["Plane-wave PAW DFT in VASP 6.6.1, as the difference of total energies with and without a core hole, corrected on a surface for the hole's periodic images. Each functional takes the same structure, which r²SCAN+rVV10 in our DFT code relaxed, mostly from a learned potential's proposal. Each element's binding energies are tied to one measured line, so the functionals' agreement on their size shows little, and it's their changes between members that test them. The runs have a frozen core, and on our test molecules r²SCAN's 2p shifts of Al, Si, P and S were on average 6 to 7% larger than all-electron PySCF's, by up to 0.6 eV, and some metals' were off by as large a share or more. A small shift whose initial- and final-state parts nearly cancel can be off by a larger one. A member with unlike atoms of an element gives the sort that its note names. Unless the quantity names an element, that atom can be of another element from one member to the next, as the one that binds comes first. Outside metals each face has its own zero, its vacuum level, so a change of binding energy between faces includes that of their potentials, and spectra wouldn't show it as it stands. Members can differ in their site and coverage, and their own records have the known errors."], "members": [{"member": "BMe3", "note": "1s of C in BMe3, bonded to 3 H and B, and to Ti of the surface; its sort is unchecked against measurements", "r²SCAN": 284.33, "RPBE": 284.3, "PBEsol": 284.32}, {"member": "AlMe3", "note": "1s of C in AlMe3, bonded to 3 H and Al, and to Ti of the surface; its sort is unchecked against measurements", "r²SCAN": 284.1, "RPBE": 284.1, "PBEsol": 284.16}, {"member": "GaMe3", "note": "1s of C in GaMe3, bonded to 3 H and Ga, and to Ti of the surface; its sort is unchecked against measurements", "r²SCAN": 284.0, "RPBE": 284.01, "PBEsol": 284.06}, {"member": "InMe3", "note": "1s of C in InMe3, bonded to 3 H and In, and to Ti of the surface; its sort is unchecked against measurements", "r²SCAN": 283.57, "RPBE": 283.59, "PBEsol": 283.65}], "agreement": {"margin": 0.1, "all methods": {"on_each_member's_sign": {"agree": 4, "disagree": 0}, "on_each_pair's_order": {"agree": 5, "disagree": 0, "too_close_to_tell": 1}}, "RPBE against r²SCAN": {"on_each_member's_sign": {"agree": 4, "disagree": 0}, "on_each_pair's_order": {"agree": 5, "disagree": 0, "too_close_to_tell": 1}, "mean_difference": 0.0, "mean_absolute_difference_as_percent_of_the_mean_size": 0.0, "mean_absolute_difference_in_changes_between_members_as_percent_of_their_mean_size": 6.7}, "PBEsol against r²SCAN": {"on_each_member's_sign": {"agree": 4, "disagree": 0}, "on_each_pair's_order": {"agree": 5, "disagree": 0, "too_close_to_tell": 1}, "mean_difference": 0.0475, "mean_absolute_difference_as_percent_of_the_mean_size": 0.0, "mean_absolute_difference_in_changes_between_members_as_percent_of_their_mean_size": 11.3}}}, {"quantity": "shift from the substrate's own line, of a surface atom that the species has changed, in eV", "methods_and_checks": ["Plane-wave PAW DFT in VASP 6.6.1, as the difference of total energies with and without a core hole, corrected on a surface for the hole's periodic images. Each functional takes the same structure, which r²SCAN+rVV10 in our DFT code relaxed, mostly from a learned potential's proposal. Each element's binding energies are tied to one measured line, so the functionals' agreement on their size shows little, and it's their changes between members that test them. The runs have a frozen core, and on our test molecules r²SCAN's 2p shifts of Al, Si, P and S were on average 6 to 7% larger than all-electron PySCF's, by up to 0.6 eV, and some metals' were off by as large a share or more. A small shift whose initial- and final-state parts nearly cancel can be off by a larger one. A member with unlike atoms of an element gives the sort that its note names. Unless the quantity names an element, that atom can be of another element from one member to the next, as the one that binds comes first. Outside metals each face has its own zero, its vacuum level, so a change of binding energy between faces includes that of their potentials, and spectra wouldn't show it as it stands. Members can differ in their site and coverage, and their own records have the known errors."], "members": [{"member": "BMe3", "note": "2p3/2 of surface Ti bonded to 8 Si, and to C of the species; its sort is unchecked against measurements", "r²SCAN": 0.78, "RPBE": 0.72, "PBEsol": 0.72}, {"member": "AlMe3", "note": "2p3/2 of surface Ti bonded to 7 Si, and to C of the species; its sort is unchecked against measurements", "r²SCAN": 0.74, "RPBE": 0.67, "PBEsol": 0.67}, {"member": "GaMe3", "note": "2p3/2 of surface Ti bonded to H and 8 Si, and to C of the species; its sort is unchecked against measurements", "r²SCAN": 0.67, "RPBE": 0.61, "PBEsol": 0.62}, {"member": "InMe3", "note": "2p3/2 of surface Ti bonded to H and 8 Si, and to C of the species; its sort is unchecked against measurements", "r²SCAN": 0.79, "RPBE": 0.72, "PBEsol": 0.72}], "agreement": {"margin": 0.1, "all methods": {"on_each_member's_sign": {"agree": 4, "disagree": 0}, "on_each_pair's_order": {"agree": 0, "disagree": 0, "too_close_to_tell": 6}}, "RPBE against r²SCAN": {"on_each_member's_sign": {"agree": 4, "disagree": 0}, "on_each_pair's_order": {"agree": 2, "disagree": 0, "too_close_to_tell": 4}, "mean_difference": -0.065, "mean_absolute_difference_as_percent_of_the_mean_size": 8.7, "mean_absolute_difference_in_changes_between_members_as_percent_of_their_mean_size": null}, "PBEsol against r²SCAN": {"on_each_member's_sign": {"agree": 4, "disagree": 0}, "on_each_pair's_order": {"agree": 0, "disagree": 0, "too_close_to_tell": 6}, "mean_difference": -0.0625, "mean_absolute_difference_as_percent_of_the_mean_size": 8.4, "mean_absolute_difference_in_changes_between_members_as_percent_of_their_mean_size": null}}}]}